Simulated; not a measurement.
{"formula": "SrCaSi2", "space_group": "Amm2", "property": "plasma frequency and Fermi velocity", "method": {"name": "r²SCAN", "program": "The DFT code and BoltzTraP2 26.3.1", "known_error": "In our tests on 28 metals, its plasma frequencies missed the measured ones by 13% in the median and were mostly too high, most of all in the magnets Fe and FeSn, at 1.7 and 2.6 times the measured."}, "notes": ["BoltzTraP2 interpolated the bands from 316 irreducible k-points. The sums over the Fermi surface are at 300 K, without spin–orbit coupling. The plasma frequency is Drude's, unscreened. All electrons are taken to have one mean free path λ, which isn't calculated. Correlations that make electrons heavier are left out."], "values": {"plasma_frequency_eV": 2.47, "rms_fermi_velocity_1e5_m_per_s": 4.41, "resistivity_times_mean_free_path_1e-16_ohm_m2": 37.7, "lowest_plasma_frequency_eV": 1.72, "highest_plasma_frequency_eV": 3.04, "resistivity_times_mean_free_path_along_best_axis_1e-16_ohm_m2": 27.1, "resistivity_times_mean_free_path_along_worst_axis_1e-16_ohm_m2": 63.7}, "structure": {"cell": {"a": 3.977, "b": 4.672, "c": 11.096}, "sites": [["Sr", "2a", 0, 0, 0], ["Ca", "2b", 0.5, 0, 0.2757], ["Si", "2a", 0, 0, 0.7101], ["Si", "2b", 0.5, 0, 0.5793]], "relaxed_in": "r²SCAN", "starting_structure": "a calculated one from the Open Quantum Materials Database"}, "ground_state": {"method": "r²SCAN", "program": "dft", "energy_above_hull_meV_per_atom": 13, "magnetic_order": "none"}, "notes_on_the_results": {"notes": ["The plasma frequency is 3.04 eV along a, 2.46 along b and 1.72 along c, with a root mean square of 2.47. On their own k-mesh, these sums have 0.31 states per eV and atom at the Fermi level.", "The resistivity times λ is 27.1 × 10⁻¹⁶ Ω m² along a, 37.2 along b and 63.7 along c, with a harmonic mean of 37.7."]}, "run_times": {"this_property": ["r²SCAN single point with band energies, 3 runs (4 atoms, 448 k-points): from 13 s (bands at 137 k-points) to 19 s (bands at 320 k-points) on 4 vCPUs (AMD EPYC), summing to 46 s.", "BoltzTraP2, band interpolation and Boltzmann transport, 2 runs (4 atoms, 3 bands): 3 s (137 irreducible k-points) and 3 s (316 irreducible k-points) on 4 vCPUs (AMD EPYC).", "Together these used 3.5 vCPU-minutes."]}}